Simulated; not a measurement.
{"formula": "WPt2", "space_group": "Immm", "property": "core-level shift in X-ray photoemission", "of": {"line": "W 4f", "reference": "tungsten, in space group 229"}, "method": {"name": "r²SCAN without spin–orbit coupling, with a core electron lifted to the Fermi level on one atom in a supercell of 27 atoms, and the valence electrons relaxed (ΔSCF). Our own script subtracts the reference crystal's result", "program": "VASP 6.6.1", "known_error": "In our tests on 43 lines of metals it missed the measured shifts by 0.3 eV on average, and Pd's and Pt's in intermetallics were about 0.6 too high."}, "notes": ["A positive shift is a higher binding energy than the reference's. The initial-state part is from the level's depth in the ground state, and the screening part is positive where the hole is screened less well than in the reference. Satellites, vibrations and surfaces are left out.", "The level's depth is from the crystal's own cell, and the screening part from two runs of the supercell with the same settings, with the hole and without. There the hole's atom is a species of its own, and the others may have softer PAW files.", "The reference was calculated at its measured structure."], "structure": {"cell": {"a": 2.773, "b": 3.954, "c": 8.3}, "sites": [["W", "2a", 0, 0, 0], ["Pt", "4i", 0, 0, 0.3369]], "relaxed_in": "r²SCAN", "starting_structure": "a calculated one from the Materials Project"}, "values": {"binding_energy_from_the_fermi_level_eV": 31.81, "binding_energy_shift_eV": 0.41, "initial_state_part_eV": 0.74, "screening_part_eV": -0.33, "counted_from": "the Fermi level", "reference_counted_from": "the Fermi level"}, "ground_state": {"method": "r²SCAN", "program": "our DFT code", "energy_above_hull_meV_per_atom": 0, "magnetic_order": "none"}, "run_times": {"this_property": ["VASP, r²SCAN ground state with its core levels, 2 runs: 26 s (1 atom, 24×24×24 k-mesh) and 76 s (3 atoms, 4,608 k-points) on 16 vCPUs (AMD EPYC).", "VASP, r²SCAN ΔSCF core-level binding energy from a ground state and a core-hole run, 2 runs (27 atoms): 5.2 min (4×4×4 k-mesh) and 8.9 min (72 k-points) on 16 vCPUs.", "Together these used 4.2 vCPU-hours.", "Its runs, timed or not, include those on its reference."]}}